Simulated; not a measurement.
{"formula": "Ra2YCu2CoO7", "space_group": "Pmmm", "property": "refractive index and optical absorption", "method": {"name": "r²SCAN+U by independent particles, moved to HSE06's gap, without excitons, local fields, phonons or spin–orbit coupling", "program": "dft", "known_error": "We have no test on magnets, and in our tests on 54 other crystals with direct gaps over 1.2 eV, it missed the refractive index measured below the gap by 3% on average."}, "notes": ["HSE06 can hold up moments and open a false gap in a compound that is really a metal, as many with one d electron or a mixed valence are.", "The onsets share the error of HSE06's gap. In our tests on 44 magnetic insulators of 3d metals, HSE06 missed the measured gap, mostly an edge of absorption, by 0.7 eV on average, and was usually too wide.", "The remaining notes are on the crystal's structure and ground state.", "Nearly all the compounds of Ra from which the hull is built are copies of like elements' compounds, so a missing competing phase is likelier than usual.", "r²SCAN binds monovalent Cu in oxides too weakly against divalent Cu and the metal, by about 0.1 eV for each Cu atom in our test against measurement. So it makes Cu₂O unstable against CuO and Cu, though the real one is stable.", "r²SCAN+U can choose the wrong magnetic order, or give one to a crystal that really has none."], "caution": "Some of these results are doubtful; see the notes after them.", "structure": {"cell": {"a": 3.88, "b": 3.879, "c": 12.103}, "sites": [["Ra", "2q", 0, 0, 0.312], ["Y", "1a", 0, 0, 0], ["Cu", "2t", 0.5, 0.5, 0.1297], ["Co", "1h", 0.5, 0.5, 0.5], ["O", "1d", 0.5, 0, 0.5], ["O", "2r", 0, 0.5, 0.1178], ["O", "2s", 0.5, 0, 0.117], ["O", "2t", 0.5, 0.5, 0.3517]], "relaxed_in": "r²SCAN+U (U = 2.3 eV on Co)", "starting_structure": "a guess, made by putting other elements into another crystal's structure, with its cell estimated from like compounds, by learned potentials and a fit to DFT's volumes"}, "values": {"refractive_index_at_long_wavelengths": 2.47, "electronic_permittivity": 6.08, "refractive_index_at_589_nm": 3.04, "refractive_index_at_589_nm_by_polarisation": {"along a": 3.1, "along b": 3.45, "along c": 2.51}, "birefringence_at_long_wavelengths": 0.424, "birefringence_at_589_nm": 0.939, "abbe_number": null, "onset_of_direct_absorption_at_1_per_μm_eV": 2.27, "onset_above_band_gap_eV": 0.59, "onset_of_direct_absorption_at_10_per_μm_eV": 2.45, "direct_absorption_at_589_nm_per_μm": 0.086, "efficiency_of_an_ideal_solar_cell_0.5_μm_thick_by_direct_absorption_percent": 12.8}, "ground_state": {"method": "r²SCAN+U", "program": "dft", "energy_above_hull_meV_per_atom": 38, "magnetic_order": "antiferromagnetic"}, "notes_on_the_results": {"notes": ["Every transition is moved up by 1.22 eV, which makes the least direct gap 1.69 eV, as in HSE06. That is also its band gap.", "The transition across r²SCAN+U's least direct gap is forbidden or nearly so: its Kane energy 2|p|²/m is under 0.01 eV. No transition at that point up to 3.0 eV higher has a mean Kane energy of 1 eV.", "Direct absorption that is under 1 per μm, but can still matter in a thick piece, begins at the least direct gap of 1.69 eV.", "Some polarisation reaches 1 per μm at 2.23 eV, and at 2.38 eV all of them do, a spread of 0.16 eV. By axis, it is first reached at 2.38 eV along a, 2.28 eV along b and 2.23 eV along c.", "Up to 9 eV, the mean ε₂, smoothed by 0.1 eV, has peaks of 13 at 2.6 eV, 2.5 at 4.2 eV and 3.6 at 5.6 eV.", "Light of 589 nm lies above the direct gap, so the index there is the real part of a complex one, which we haven't tested and which can change fast with the wavelength. The mean index rises by 0.7909 from 656 to 486 nm, for an Abbe number of 2.6, which doesn't count, since the crystal absorbs at or near those wavelengths.", "Sunlight (AM1.5G) offers 22.9 mA/cm² above the band gap of 1.69 eV, of which a film 500 nm thick on a mirror, with no reflection at its front, absorbs 10.2. With only the radiative loss of a perfect absorber with that gap, a film's efficiency would be 12.8%. That is as uncertain as the absorption near the edge.", "The shift exceeds the gap that it corrects, so the strength of the absorption near the edge is uncertain. Where that absorption is strong, the index is uncertain too, even at long wavelengths. In a magnet one shift for all transitions is crude, and those within an ion's own shell, which colour many such crystals, are missing. Its magnetic order, with its orbitals, has less symmetry than the given structure, and so adds to any difference between polarisations. Domains, or warmth, would average that part out.", "The remaining notes are on the crystal's structure and ground state.", "Two compounds that might be among its lowest competing phases, Ra₁₄Y₇Cu₂₀O₄₂ (structure by analogy, space group P1, with 83 atoms in its primitive cell) and Ra₈Co₇O₂₁ (structure by analogy, space group Fdd2, with 72 atoms in its primitive cell), went uncalculated, so the energy above the hull may be too low.", "The crystal has moments on Cu, which has no U, and in our tests on such compounds the gap in r²SCAN+U was typically a third of HSE06's."]}, "run_times": {"this_property": ["HSE06 single point with band energies (26 atoms, 9 k-points, bands at 3 k-points, spin-polarised): 83 s on 32 vCPUs (Intel Xeon).", "r²SCAN+U single point with independent-particle optics, 2 runs (26 atoms, 100 k-points, spin-polarised): 77 s (1 k-point for the optics, 71 empty bands) and 85 min (118 empty bands, k·p interpolation between the k-points) on 16 vCPUs.", "Together these used 24 vCPU-hours."]}}